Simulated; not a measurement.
{"film": "amorphous In–Ga–Zn oxide (In:Ga:Zn = 1:1:4)", "defect": "an oxygen vacancy", "method": "Plane-wave PAW DFT in VASP 6.6.1, with the potentials In_d, Ga_d_GW, Zn, O and H, at 450 eV, in a periodic amorphous cell of about 72 metal atoms, made self-consistent at the one k-point (¼, ¼, ¼). Each run begins with a rough one in PBEsol, which in a charged cell gives a BRMIX warning, as it starts from neutral atoms. Every run is a single point at a structure that r²SCAN relaxed in our DFT code, in a cell that a learned potential had quenched. A defect's structure is a minimum from a search about one site. It needn't be the lowest there, nor its charge the stable one. The cell has one defect for about 100 O, and a uniform background cancels any charge. Its O are matched to the perfect film's by the least movement, which also names any vacant site, and a distance from the defect is from the nearest of that site and its H. r²SCAN and LAK are meta-GGAs, and HSE06 is a screened hybrid. A hyperfine coupling, as ESR or ENDOR sees it, is between the cell's one unpaired electron and a nucleus, with the atoms at rest, scalar relativity and no spin–orbit coupling. It has an isotropic (Fermi contact) part and a dipolar one, and its principal values include both. The core's polarisation is included for O, and left out for the metals. The nuclear g-factors are 5.586 for ¹H, −0.758 for ¹⁷O, 1.231 for ¹¹⁵In, 1.344 for ⁶⁹Ga and 0.350 for ⁶⁷Zn, from PySCF's table. An atom's spin is that within its own sphere, so the atoms' spins add up to less than one, and H's small sphere holds only about 37% of a neutral H atom's. The spread is the share of the atoms over which the spin lies, by the participation ratio of their spins' sizes. The pattern's standard deviation is that in field of all the ESR lines together, resolved splittings included, from the couplings of all the cell's In, Ga and H, taken as those isotopes, over all directions, at a g of 2 and in a much greater field. It isn't one line's width, and where one nucleus gives most of it, ESR may see separate lines. In, Ga and Zn count as bonded to O within 2.65, 2.35 and 2.5 Å, and to H within 2.45, 2.2 and 2.25, and H to O within 1.3.", "film's_making": "The film is modelled by 6 cubic, periodic and stoichiometric cells of 156 atoms, with no surface and no hydrogen of their own. A learned potential cooled each from a melt, at 10 K/ps from 1,900 to 700 K, at no pressure. 2 more of this film's cells were dropped for beginning to crystallise. r²SCAN relaxed the cells to zero pressure, though a cube keeps a shear stress of about 1 GPa, and aged them: it put a vacancy (neutral, and +2) or a proton at each O, or a hydride beside each metal atom, relaxed, undid that and relaxed again, and kept any form that was over 0.04 eV lower with no O–O or metal–metal bond. A wider search can still find lower ones. A sputtered or ALD film isn't made so, and its structure may differ.", "known_errors": "Such a form is almost never the stable one, and many sites have none. Of about 2,100, 99% lay over the mean of the two neighbouring charges in HSE06, and a neutral H atom by 1.7 to 3.2 eV. In eight small radicals in r²SCAN, each element's largest principal values were on average within 3% of those of PySCF with all electrons. In another, whose spin lies in a p orbital of O, r²SCAN's isotropic part there was 50% too large, and HSE06's 4%. At a Zn with spin in its d shell, the core's term that is left out can exceed the isotropic coupling. In six defects' cells in r²SCAN, four k-points moved the largest isotropic coupling by at most 3%, though in three the gap closed, so a larger cell, which wasn't tried, might not hold the electron so. LAK's and HSE06's values are at r²SCAN's structure, and would differ at their own. No second code has repeated a film.", "lab_check": "Against the largest principal values at ten nuclei, of interstitial Zn in ZnSe, H in CaF₂, muonium in MgO and the radicals ZnH, GaO and InO, HSE06's median miss was 5%, with eight within 30%, which passes our bars of 15% and three quarters. r²SCAN's was 5%, and LAK's 6%. But the only Ga and In among them, in GaO and InO, were 46 and 68% too small in HSE06, 30 and 44% in r²SCAN, and 10 and 12% in LAK. We found no measured coupling of a vacancy, or in a film.", "series": "Hyperfine couplings: oxygen vacancies in amorphous In–Ga–Zn oxide (In:Ga:Zn = 1:1:4)", "cell": {"name": "cell 6, site 108, from a later search", "atoms_with_no_defect": "In12 Ga12 Zn48 O84", "side_Å": 12.51, "film's_density_g/cm³": 5.7}, "charge": "+1", "metals_about_the_vacant_site_in_the_perfect_film": "InZn2", "atoms_within_4_Å_of_the_defect_or_described_below,_by_their_numbers_in_this_cell,_xyz_in_Å": "the vacant site: 0.00 0.00 0.00; Zn 45: 0.46 -1.58 -0.03; Zn 70: -1.70 0.05 0.10; O 111: 2.05 -1.31 1.09; Zn 29: 1.23 2.45 -0.04; O 127: -1.95 1.33 -1.50; O 101: 1.63 1.52 -1.70; In 1: 1.55 0.06 2.58; O 79: -2.42 -1.65 0.72; O 151: 1.85 -2.02 -1.50; O 82: -2.50 1.43 1.22; In 9: -0.23 1.58 -2.70; O 135: -0.28 -1.03 2.98; O 76: 2.30 1.70 1.43; O 91: -0.44 3.20 0.54; O 85: -0.05 -0.40 -3.37; O 116: -0.21 -3.46 -0.17; Zn 27: -2.20 2.86 -0.16; Ga 16: 3.25 -1.69 -0.28; Zn 43: -0.93 2.89 2.37; Zn 68: -2.14 -3.26 -0.42; Zn 28: 1.47 -1.53 -3.32; In 11: 0.66 -2.68 3.97; In 7: -2.38 -2.38 2.84", "about_this_form": ["In r²SCAN this form's highest filled level lies over the conduction edge or within 0.6 eV of it, so in a larger cell the band may take its electrons."], "electrons": "one more than O²⁻, OH⁻, H⁻ and H₂ need", "spin's_spread": {"r²SCAN": 0.056, "LAK": 0.055, "HSE06": 0.046}, "atom_with_the_most_spin_in_its_sphere": {"r²SCAN": "Zn 45", "LAK": "Zn 45", "HSE06": "Zn 45"}, "nuclei,_which_are_any_H_and_the_atoms_with_the_most_spin_or_contact_density": [{"nucleus": "⁶⁷Zn of atom 45", "neighbours": "O at 1.96, 2.00 and 2.07 Å; nearest metal Zn at 2.71 Å", "from_the_defect_Å": 1.64, "in_the_perfect_film": "O at 1.92, 1.93, 1.96 and 2.08 Å; nearest metal Ga at 2.75 Å", "moved_from_there_Å": 0.31, "spin_in_s,_p_and_d": {"r²SCAN": "0.075 0.058 0.001", "LAK": "0.080 0.062 -0.001", "HSE06": "0.082 0.061 0.002"}, "isotropic_coupling_MHz": {"r²SCAN": 341, "LAK": 348, "HSE06": 363}, "principal_values_MHz": {"r²SCAN": [330, 332, 361], "LAK": [336, 338, 369], "HSE06": [351, 353, 384]}}, {"nucleus": "⁶⁷Zn of atom 70", "neighbours": "O at 1.94, 1.95 and 2.06 Å; nearest metal Zn at 2.71 Å", "from_the_defect_Å": 1.71, "in_the_perfect_film": "O at 1.91, 1.92, 1.95 and 2.09 Å; nearest metal Zn at 3.00 Å", "moved_from_there_Å": 1.06, "spin_in_s,_p_and_d": {"r²SCAN": "0.050 0.046 0.014", "LAK": "0.052 0.048 0.013", "HSE06": "0.056 0.049 0.013"}, "isotropic_coupling_MHz": {"r²SCAN": 228, "LAK": 222, "HSE06": 246}, "principal_values_MHz": {"r²SCAN": [216, 222, 245], "LAK": [210, 216, 241], "HSE06": [234, 239, 265]}}, {"nucleus": "¹⁷O of atom 79", "neighbours_(and_how_many_O_each_metal_has)": "Zn at 1.95 Å (3 O), Zn at 1.98 Å (4 O), Zn at 1.99 Å (4 O), In at 2.24 Å (6 O)", "from_the_defect_Å": 3.02, "in_the_perfect_film": "Zn at 1.95 Å (4 O), Zn at 1.95 Å (4 O), Zn at 1.97 Å (4 O), In at 2.21 Å (5 O)", "moved_from_there_Å": 0.32, "spin_in_s,_p_and_d": {"r²SCAN": "0.008 0.059 0.000", "LAK": "0.008 0.062 0.000", "HSE06": "0.009 0.056 0.000"}, "isotropic_coupling_MHz": {"r²SCAN": -73.3, "LAK": -75.5, "HSE06": -77.1}, "principal_values_MHz": {"r²SCAN": [-61.7, -61.9, -96.3], "LAK": [-64.2, -64.5, -97.8], "HSE06": [-65.7, -65.8, -99.7]}}, {"nucleus": "¹⁷O of atom 111", "neighbours_(and_how_many_O_each_metal_has)": "Ga at 1.86 Å (4 O), Zn at 1.96 Å (3 O), In at 2.09 Å (5 O)", "from_the_defect_Å": 2.67, "in_the_perfect_film": "Ga at 1.91 Å (4 O), Ga at 1.94 Å (4 O), Zn at 2.08 Å (4 O), In at 2.28 Å (5 O)", "moved_from_there_Å": 0.35, "spin_in_s,_p_and_d": {"r²SCAN": "0.003 0.038 0.000", "LAK": "0.004 0.042 0.000", "HSE06": "0.004 0.037 0.000"}, "isotropic_coupling_MHz": {"r²SCAN": -30.8, "LAK": -31.8, "HSE06": -31.8}, "principal_values_MHz": {"r²SCAN": [-23.0, -23.3, -46.0], "LAK": [-23.9, -24.3, -47.2], "HSE06": [-24.0, -24.3, -47.1]}}, {"nucleus": "¹¹⁵In of atom 11", "neighbours": "O at 2.08, 2.09, 2.13, 2.15 and 2.15 Å; nearest metal Zn at 2.88 Å", "from_the_defect_Å": 4.83, "in_the_perfect_film": "O at 2.10, 2.17, 2.18, 2.20, 2.25 and 2.37 Å; nearest metal Zn at 2.99 Å", "moved_from_there_Å": 0.43, "spin_in_s,_p_and_d": {"r²SCAN": "0.002 0.001 0.000", "LAK": "0.002 0.001 0.000", "HSE06": "0.002 0.001 0.000"}, "isotropic_coupling_MHz": {"r²SCAN": 60.5, "LAK": 47.8, "HSE06": 49.6}, "principal_values_MHz": {"r²SCAN": [59.6, 59.9, 62.1], "LAK": [46.9, 47.2, 49.5], "HSE06": [48.7, 49.0, 51.2]}}, {"nucleus": "¹¹⁵In of atom 7", "neighbours": "O at 2.10, 2.12, 2.14, 2.24, 2.46 and 2.50 Å; nearest metal Zn at 3.05 Å", "from_the_defect_Å": 4.4, "in_the_perfect_film": "O at 2.08, 2.10, 2.11, 2.21 and 2.28 Å; nearest metal Zn at 3.06 Å", "moved_from_there_Å": 0.4, "spin_in_s,_p_and_d": {"r²SCAN": "0.001 0.000 0.000", "LAK": "0.001 0.000 0.000", "HSE06": "0.001 0.000 0.000"}, "isotropic_coupling_MHz": {"r²SCAN": 44.1, "LAK": 28.5, "HSE06": 39.8}, "principal_values_MHz": {"r²SCAN": [43.3, 43.7, 45.4], "LAK": [27.6, 28.2, 29.8], "HSE06": [38.7, 39.2, 41.4]}}], "ESR_pattern's_standard_deviation_mT": {"whole": {"r²SCAN": 9.8, "LAK": 6.8, "HSE06": 7.7}, "without_the_nucleus_that_adds_most": {"r²SCAN": 7.5, "LAK": 4.8, "HSE06": 5.7}}, "run_times": ["r²SCAN single point with spin, and hyperfine couplings, in VASP (155 atoms): 1,052 s on 16 vCPUs (AMD EPYC).", "LAK single point with spin, and hyperfine couplings, in VASP (155 atoms): 1,352 s on 16 vCPUs (Intel Xeon).", "HSE06 single point with spin, and hyperfine couplings, in VASP (155 atoms): 2,879 s on 32 vCPUs (Intel Xeon)."]}